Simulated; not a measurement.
{"formula": "SmScO3", "space_group": "Pnma", "property": "the elastic constants, and the bulk, shear and Young's moduli, in HSE06+D3", "method": {"name": "small strains in HSE06, starting from the crystal as relaxed in HSE06+D3", "program": "dft", "run_in": "HSE06+D3", "as_run": ["The DFT code strained the relaxed crystal in HSE06+D3. Its stresses are corrected for a coarse k-mesh by runs of r²SCAN+rVV10."], "in_general": "The crystal is relaxed in HSE06, with D3 dispersion if its ground state is in HSE06+D3 or has layers, chains or molecules, and strained slightly along each independent direction, in its magnetic order. Each cell's atoms are relaxed on a coarse k-mesh, and r²SCAN's change of stress on a fine one corrects for that, except in magnetic, correlated or nearly gapless insulators. The moduli are Hill's means at 0 K. The DFT code relaxes the crystal and each strained cell's atoms, and gives the stresses. Our own scripts combine them and fit the constants.", "caveats": ["Our PAW files hold the 4f electrons of Sm in the core, as those of a trivalent ion, so its 4f moments and levels are left out unless a method treats that shell by name."]}, "notes": ["The DFT code strained the relaxed crystal in HSE06+D3. Its stresses are corrected for a coarse k-mesh by runs of r²SCAN+rVV10."], "values": {"bulk_modulus_in_HSE06+D3_in_GPa": 187, "shear_modulus_in_HSE06+D3_in_GPa": 95, "Young's_modulus_in_HSE06+D3_in_GPa": 244}, "structure": {"cell": {"a": 5.721, "b": 7.881, "c": 5.462}, "sites": [["Sm", "4c", 0.0603, 0.25, 0.4826], ["Sc", "4a", 0, 0, 0], ["O", "4c", 0.4545, 0.25, 0.6163], ["O", "8d", 0.1972, 0.5608, 0.695]], "relaxed_in": "HSE06+D3", "starting_structure": "a measured one from the Crystallography Open Database"}, "notes_on_the_results": {"notes": ["Elastic constants in GPa (atoms relaxed under strains of about 1%, x along a and y in the plane of a and b): C₁₁ = 331, C₁₂ = 127, C₁₃ = 141, C₂₂ = 277, C₂₃ = 121, C₃₃ = 311, C₄₄ = 93.7, C₅₅ = 92.8, C₆₆ = 115.", "A polycrystal, by Hill's mean: bulk modulus 187 GPa, shear modulus 95.2 GPa, Young's modulus 244 GPa, Poisson's ratio 0.28.", "Held at the hybrid's lattice and not its own, and with its atoms relaxed, r²SCAN+rVV10 gives a bulk modulus of 199 GPa and a shear modulus of 94.6 GPa."]}, "run_times": {"this_calculation": ["r²SCAN+rVV10 relaxation in a fixed cell for the elastic constants, 7 runs (20 atoms, 72 k-points, 4 steps): 8 to 52 s each on 16 vCPUs, summing to 2.0 min.", "HSE06+D3 relaxation in a fixed cell for the elastic constants, 6 runs (20 atoms, 18 k-points): from 68 s to 2.6 min (both of those: 3 steps) on 16 vCPUs, summing to 11 min.", "r²SCAN+rVV10 single point for the elastic constants, 12 runs (20 atoms): from 6 s (18 k-points) to 14 s (72 k-points) on 4 vCPUs (AMD EPYC), summing to 2.0 min.", "Together these used 3.7 vCPU-hours."]}}